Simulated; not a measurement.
{"formula": "FeGe(OH)6", "space_group": "P-1", "property": "the elastic constants, and the bulk, shear and Young's moduli", "method": {"name": "small strains, starting from the crystal as relaxed in r²SCAN+D3", "program": "our DFT code", "run_in": "r²SCAN+D3", "as_run": ["Our DFT code strained the relaxed crystal, in r²SCAN+D3."], "by_quantity": ["elastic constant C₁₁, elastic constant C₁₂, elastic constant C₁₃, elastic constant C₃₃, elastic constant C₄₄, elastic constant C₆₆: r²SCAN+D3; in the model cell's axes, which needn't be the real crystal's"], "in_general": "The cell is strained slightly along each independent direction, its atoms are relaxed, and the elastic constants are read from the stresses, in the ground state's own method and magnetic order. The moduli are Hill's means for a dense polycrystal at 0 K. They say how a perfect crystal gives at first, and nothing of when it yields or breaks. Our DFT code, VASP or ABINIT gives the forces and stresses, and our own scripts fit the constants to them. Outside our DFT code they also relax the atoms, and they correct VASP's stress for its cutoff.", "caveats": ["The real crystal is in P4₂/n, with its H disordered. This is an ordered model of it."]}, "notes": ["Our DFT code strained the relaxed crystal, in r²SCAN+D3."], "caution": "Some of these results are doubtful; see the notes after them.", "values": {"bulk_modulus_in_GPa": 89, "shear_modulus_in_GPa": 53, "Young's_modulus_in_GPa": 133}, "structure": {"cell": {"a": 7.4, "b": 7.491, "c": 7.509, "alpha": 90.15, "beta": 90.35, "gamma": 90.14}, "sites": [["Fe", "1a", 0, 0, 0], ["Fe", "1e", 0.5, 0.5, 0], ["Fe", "1f", 0.5, 0, 0.5], ["Fe", "1g", 0, 0.5, 0.5], ["Ge", "1b", 0, 0, 0.5], ["Ge", "1c", 0, 0.5, 0], ["Ge", "1d", 0.5, 0, 0], ["Ge", "1h", 0.5, 0.5, 0.5], ["O", "2i", 0.0572, 0.426, 0.7674], ["O", "2i", 0.0729, 0.0736, 0.7309], ["O", "2i", 0.0834, 0.7343, 0.9383], ["O", "2i", 0.0864, 0.7665, 0.5526], ["O", "2i", 0.2332, 0.0647, 0.4186], ["O", "2i", 0.236, 0.4355, 0.0763], ["O", "2i", 0.2645, 0.0816, 0.0594], ["O", "2i", 0.2667, 0.4216, 0.4296], ["O", "2i", 0.413, 0.5547, 0.7326], ["O", "2i", 0.4181, 0.942, 0.7652], ["O", "2i", 0.4298, 0.7686, 0.072], ["O", "2i", 0.4374, 0.733, 0.4294], ["H", "2i", 0.0648, 0.2938, 0.7592], ["H", "2i", 0.0941, 0.7385, 0.8083], ["H", "2i", 0.1995, 0.0348, 0.7417], ["H", "2i", 0.2115, 0.7612, 0.5096], ["H", "2i", 0.2388, 0.0586, 0.2875], ["H", "2i", 0.2403, 0.4393, 0.2083], ["H", "2i", 0.2603, 0.2141, 0.0571], ["H", "2i", 0.262, 0.2904, 0.4369], ["H", "2i", 0.2884, 0.5106, 0.7358], ["H", "2i", 0.3013, 0.758, 0.0369], ["H", "2i", 0.4057, 0.8118, 0.7604], ["H", "2i", 0.4339, 0.7376, 0.2985]], "relaxed_in": "r²SCAN+D3", "starting_structure": "one from the Crystallography Open Database (Ross et al., American Mineralogist, 1988), to which we added H by geometry"}, "notes_on_the_results": {"notes": ["Elastic constants in GPa (atoms relaxed under strains of about 1%, x along a and y in the plane of a and b): C₁₁ = 172, C₁₂ = 41.4, C₁₃ = 45.3, C₂₂ = 200, C₂₃ = 34.5, C₃₃ = 188, C₄₄ = 39.8, C₅₅ = 47.9, C₆₆ = 42.9, C₁₄ = −0.1, C₁₅ = −2.1, C₁₆ = −5.6, C₂₄ = 9.5, C₂₅ = −0.5, C₂₆ = 3.4, C₃₄ = −8.1, C₃₅ = 1.9, C₃₆ = 3.4, C₄₅ = 0.4, C₄₆ = 0.3, C₅₆ = −0.2.", "A polycrystal, by Hill's mean: bulk modulus 89.1 GPa, shear modulus 53.1 GPa, Young's modulus 133 GPa, Poisson's ratio 0.25."], "on_the_method": {"caveats": ["D3's coefficients change steeply with this crystal's size, which may have given it a false cell, energy, modulus or magnetic order."]}}, "run_times": {"this_calculation": ["Our DFT code, r²SCAN+D3 relaxation in a fixed cell for the elastic constants, 13 runs (56 atoms, 48 k-points, spin-polarised): from 1.7 min (1 step) to 9.1 min (5 steps) on 16 vCPUs, summing to 61 min."]}}